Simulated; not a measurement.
{"formula": "K4W2OCl10", "space_group": "I4/mmm", "property": "lattice thermal conductivity", "of": {"temperature_K": 300}, "method": {"name": "harmonic phonons by finite displacements in r²SCAN+U+rVV10", "program": "Our DFT code for the forces and phonopy 4.13 for the interpolation, with our own scripts for the force constants and sums", "known_error": "In our tests of r²SCAN, 11 of 136 crystals with a measured structure had an imaginary mode, and in 7 crystals whose lowest mode was at 20i to 73i cm⁻¹, VASP's lay within 9 cm⁻¹ of it."}, "notes": ["Its magnetic state has less symmetry than its space group, as has any distortion that comes with it, which can split modes, and where it makes two kinds of one named point, the softer is listed.", "The values leave out spin–orbit coupling.", "The remaining notes are on the crystal's structure and ground state.", "The magnetic orders were compared without spin–orbit coupling, which is strong on W, and can change which is lowest.", "r²SCAN+U+rVV10 can choose the wrong magnetic order, or give one to a crystal that really has none."], "caution": "Some of these results are doubtful; see the notes after them.", "values": {"conductivity_W_per_m_K": null}, "structure": {"cell": {"a": 7.071, "c": 17.477}, "sites": [["K", "4c", 0, 0.5, 0], ["K", "4d", 0, 0.5, 0.25], ["W", "4e", 0, 0, 0.1072], ["O", "2a", 0, 0, 0], ["Cl", "4e", 0, 0, 0.2453], ["Cl", "16m", 0.2429, 0.2429, 0.1127]], "relaxed_in": "r²SCAN+U+rVV10 (U = 3 eV on W)", "starting_structure": "a measured one from the Crystallography Open Database"}, "ground_state": {"method": "r²SCAN+U+rVV10", "program": "our DFT code", "energy_above_hull_meV_per_atom": 0, "magnetic_order": "antiferromagnetic"}, "notes_on_the_results": {"notes": ["No conductivity was calculated, since the Boltzmann equation needs every phonon to be real.", "There are imaginary modes at 5 of the 5 wavevectors that were calculated. The lowest calculated mode is 555i cm⁻¹ at Γ. It has 100% of its kinetic energy on Cl. Cl moves furthest. So the crystal, as calculated, would distort at 0 K. But the noise in the force constants is put at 1.46 eV/Å², far above the usual. With a Hubbard U that can mean that the slightest shifts rearrange the electrons, so that the forces aren't proportional to them. The size of that frequency then means little.", "With a Hubbard U, so large an imaginary mode, beside unusually noisy force constants, may mean that the electrons' calculated state is itself unstable, or nearly so, to an order of charges or orbitals that its cell or symmetry leaves out. It then doesn't show that the real crystal distorts. So none of its frequencies counts as a value.", "The remaining notes are on the crystal's structure and ground state.", "The ground state's band edges weren't searched for again with spin–orbit coupling, so its gap with that may be too wide.", "The gap in r²SCAN+U+rVV10 may be too narrow, but a U on Mo or W can also open a gap in a crystal that is really a metal."]}, "run_times": {"this_property": ["Our DFT code, r²SCAN+U+rVV10 single point, 73 runs (spin-polarised): from 23 s (34 atoms, 36 k-points) to 7.6 min (68 atoms, 18 k-points) on 16 vCPUs, summing to 4.8 h.", "Our DFT code, PBEsol+U single point, 2 runs (34 atoms, 16 k-points, spin-polarised): 28 to 30 s each on 4 vCPUs (AMD EPYC).", "Our DFT code, PBEsol+U single point (34 atoms, 48 k-points, spin-polarised): 19 s on 16 vCPUs (AMD EPYC).", "Our DFT code, PBEsol+U search for the lowest filling of the orbitals (34 atoms, 4 k-points, spin-polarised, light settings): 3.8 min on 4 vCPUs (AMD EPYC).", "Our DFT code, PBEsol+U relaxation (34 atoms, 16 k-points, spin-polarised, 5 steps): 18 s on 16 vCPUs (AMD EPYC).", "Our DFT code, PBEsol+U single point with band energies, 2 runs (34 atoms, 48 k-points, spin-polarised): 32 s (bands at 16 k-points) and 58 s (bands at 40 k-points) on 16 vCPUs (AMD EPYC).", "Our DFT code, PBEsol+U DFPT permittivity and Born charges with their ground state (34 atoms, 3×3×3 k-mesh, 6×6×6 k-mesh for the field's response in a reduced basis, spin-polarised): 11 min on 32 vCPUs (AMD EPYC).", "phonopy, phonon spectrum and thermal properties from given force constants (17 atoms): 4 s on 4 vCPUs (AMD EPYC).", "phonopy, phonon density of states from given force constants (17 atoms): 2 s on 4 vCPUs (AMD EPYC).", "Together these used 84 vCPU-hours."]}}